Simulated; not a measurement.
{"series": "Crystals of M(phen)(acac)3 (phen is c1cnc2c(c1)ccc1cccnc12; acac is CC(=O)C=C(C)[O-])", "what_changes": "the metal M, or the crystal's form", "about": "These values are gathered from the members' own records, and the series may have further members that aren't given here. A pair of members is compared in the methods that have both. The methods disagree on it if two put it in opposite orders, each by more than any stated margin, and it's otherwise too close to tell if one is within that margin. Signs are counted likewise. A percentage is null where the mean size is within the margin. Agreement between methods doesn't show that they're right.", "quantities": [{"quantity": "the static energy of sublimation, in kJ/mol", "methods_and_checks": ["Plane-wave PAW DFT in VASP 6.6.1, at 520 eV, without spin–orbit coupling. rev-vdW-DF2 relaxed the crystal, with its cell and in its starting symmetry unless a mode at Γ proved clearly unstable, and the free molecule. r²SCAN-D4, r²SCAN+rVV10 and, in all but the dearest crystals, PBE0-D4 are single points on those structures. The compound is taken to stay this crystal and to evaporate whole: melting, other crystal forms, the loss of a ligand and decomposition weren't calculated, so a value doesn't show that it can be sublimed. In a check against measurements, rev-vdW-DF2 met our marks for enthalpies and temperatures, but missed our mark for changes between like compounds. They're mostly halides, carbonyls, cyclopentadienyls and β-diketonates, with no amide or alkoxide. Some vibrations, single points and gases' shapes were redone after its first scores. On 69 measured crystals the enthalpy's mean error was 13% in rev-vdW-DF2, 13% in r²SCAN-D4, 19% in r²SCAN+rVV10 and 11% in PBE0-D4, with biases of +8%, +3%, +17% and +3%. Part of that is the measurements', as two of one compound differ by 13% on average, in the 39 that have several. In rev-vdW-DF2 the change between 92 like pairs was off by 14 kJ/mol (81% of its mean size), with the right sign in 40 of the 53 changes of 10 kJ/mol or more. On 29, the kelvins at which a measured pressure is reached were off by 8%, 12%, 8% and 12%, in that order of methods, and the pressures by a mean 1.0, 1.6, 1.0 and 1.7 powers of ten. For the 16 metal-organics, hypothetical packings included, log10 of the calculated pressure over the measured one averaged +1.2, +1.9, +0.1 and +2.4, and 9 M(acac)3's entropies of sublimation were 12 to 20% too high, which r²SCAN+rVV10's high enthalpies offset. Hypothetical packings were off by 24% in 25 enthalpies and 15% in 6 temperatures, in rev-vdW-DF2. The worst temperature, ZrBr4's, was off by -44%."], "members": [{"member": "Y(phen)(acac)3 in P2_1/c, hypothetical, packed as its analogue in COD 2015783", "rev-vdW-DF2": 192.5, "r²SCAN-D4": 183.5, "r²SCAN+rVV10": 202.5, "PBE0-D4": 181.8}, {"member": "Er(phen)(acac)3 in P2_1/c, COD 2015783", "rev-vdW-DF2": 192.6, "r²SCAN-D4": 182.9, "r²SCAN+rVV10": 202.7, "PBE0-D4": 181.1}, {"member": "Lu(phen)(acac)3 in P2_1/c, hypothetical, packed as its analogue in COD 2015783", "rev-vdW-DF2": 191.7, "r²SCAN-D4": 182.0, "r²SCAN+rVV10": 202.1, "PBE0-D4": 179.8}], "agreement": {"margin": 2.0, "all methods": {"on_each_member's_sign": {"agree": 3, "disagree": 0}, "on_each_pair's_order": {"agree": 0, "disagree": 0, "too_close_to_tell": 3}}, "r²SCAN-D4 against rev-vdW-DF2": {"on_each_member's_sign": {"agree": 3, "disagree": 0}, "on_each_pair's_order": {"agree": 0, "disagree": 0, "too_close_to_tell": 3}, "mean_difference": -9.47, "mean_absolute_difference_as_percent_of_the_mean_size": 4.9, "mean_absolute_difference_in_changes_between_members_as_percent_of_their_mean_size": null}, "r²SCAN+rVV10 against rev-vdW-DF2": {"on_each_member's_sign": {"agree": 3, "disagree": 0}, "on_each_pair's_order": {"agree": 0, "disagree": 0, "too_close_to_tell": 3}, "mean_difference": 10.2, "mean_absolute_difference_as_percent_of_the_mean_size": 5.3, "mean_absolute_difference_in_changes_between_members_as_percent_of_their_mean_size": null}, "PBE0-D4 against rev-vdW-DF2": {"on_each_member's_sign": {"agree": 3, "disagree": 0}, "on_each_pair's_order": {"agree": 0, "disagree": 0, "too_close_to_tell": 3}, "mean_difference": -11.4, "mean_absolute_difference_as_percent_of_the_mean_size": 5.9, "mean_absolute_difference_in_changes_between_members_as_percent_of_their_mean_size": null}}}]}